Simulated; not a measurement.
{"step": "NHN* → N2* + H*", "face": "HfN(100)", "about": "Part of a network of reactions for the thermal atomic layer deposition of HfN on itself. The slab was cut from the crystal at rev-vdW-DF2's lattice (a = 4.529 Å), and is 6.9 Å thick, with its lowest 50% of atoms held and Hf and N outermost. In rev-vdW-DF2 it had the lowest surface energy of 6 endings with the film's own formula, of 6 low-index faces that aren't polar, each in its smallest cell. In rev-vdW-DF2's tests of this slab with Cl, CO and an adatom, a finer k-mesh than the energies' moved an energy of adsorption by up to 0.02 eV (1.1%), a wider cell (where the site was the same) by 0.01 eV (0.6%), and more held layers by 0.07 eV (3.0%), where the percentages are of those energies' mean size. Its low work function can bring the program's warning of density in the vacuum, but 7.5 Å more vacuum moved the energies of NH₃, NH₂ and Br by at most 0.001 eV (0.1% of their binding). Vibrations are taken on a rigid slab, so by the reduced mass the stretch of a bond to one of its N, other than H's, can be a quarter or more too low.", "method": "Plane-wave PAW DFT in our DFT code. rev-vdW-DF2 made the structures and vibrations, from starts that learned potentials proposed, and r²SCAN+rVV10, optB88-vdW and RPBE are single points on those structures. optB88-vdW is close kin to rev-vdW-DF2, so their agreement shows little, and RPBE has no dispersion, so it binds large fragments too weakly. A star marks what is adsorbed. Each fragment is alone in its cell on a clean face, where a film that grows is crowded and rough. Energies are electronic, with no zero-point energy unless they say so. The slab is Hf40N40, with its lowest 40 atoms held, in a cell of 1.03 nm² by 22.5 Å, with a dipole correction. Its k-mesh is 2×2 shifted for structures and 3×3 for energies, which are extrapolated from a Gaussian smearing of 0.2 eV. Each energy had a search for lower electronic states. rev-vdW-DF2's also tested for a magnet, and the other methods have spin only where it found one. Wavenumbers are with the slab held still, so by the reduced mass the stretch of a bond to one of its atoms is too low, by up to about half where that atom is much the lighter. Reactants and products are each at their lowest found, and apart, from runs that aren't among those timed here. Atoms count as bonded within 1.22 times the sum of their covalent radii plus 0.1 Å, and hollows of different stacking aren't told apart.", "search": "The learned potential PET-MAD began 18 scans and 40 guesses with the bonds half made, and refined the lowest, which it also tried at 24 other places. Another learned potential climbed from 32 copies of the lowest tops. DFT tried 2 of the lowest paths, and a lower one may exist. Moves between sites and conformers are taken to be faster than the step. One calculator jumped between all these structures, which is the likely cause of any warning on its trajectory's energy.", "known_errors": ["Against 15 barriers of small molecules on Ru, Rh, Ir and NiAl, derived from measurements (three are those of functionals that match molecular beams, one of them RPBE), the mean absolute error was 0.41 eV (46% of the mean size) in rev-vdW-DF2, 0.50 (55%) in r²SCAN+rVV10, 0.35 (39%) in optB88-vdW and 0.16 (18%) in RPBE. On average rev-vdW-DF2 put the 7 from the gas 0.56 eV (77%) too low, the 5 splittings on the surface 0.29 eV (31%) too low and the 3 recombinations 0.28 eV (22%) too high. In rev-vdW-DF2, 29 differences between them of over 0.2 eV (0.87 on average) were 58% off, and 86% had the right sign. So rev-vdW-DF2 missed our pass mark (0.2 eV and 25%, with differences under 50% off and 85% right in sign). RPBE met it. Trends between faces are barely tested. No measured case had a halogen, a precursor or a large ligand, or was on Mo or a silicide.", "A random 162 steps were searched again on PET-MAD alone, about three times as hard and from another seed. In rev-vdW-DF2 its top was over 0.1 eV lower (about 14% of a typical barrier) in 24, and that much higher in 11. Only 10 of the lower ones were converged saddles that lead to the products, and those were at most 0.5 eV lower.", "As a test of the program alone, VASP made r²SCAN+rVV10 single points on the same structures for 1099 steps of smaller fragments without spin. Its barriers differed from our DFT code's by a mean 0.004 eV (0.6% of their mean size), and by at most 0.03."], "outcome": "The top is a saddle that was converged on DFT's forces, with a negative curvature along its mode. DFT relaxations from its two sides gave the structures before and after it. Those could stop at 0.05 eV/Å, so either may be a shelf and no true minimum.", "top_above_the_reactants_eV": {"rev-vdW-DF2": 0.89, "r²SCAN+rVV10": 0.91, "optB88-vdW": 0.9, "RPBE": 0.93, "range": "0.04 eV, 4% of their mean size (0.02 eV without RPBE)"}, "reaction_energy_eV": {"rev-vdW-DF2": -0.25, "r²SCAN+rVV10": -0.19, "optB88-vdW": -0.29, "RPBE": -0.56, "range": "0.37 eV, 115% of their mean size (0.10 eV without RPBE)", "signs": "agree"}, "rates": {"about": "By transition-state theory, at kT/h over the highest in free energy of the top and the two sides, with no tunnelling, diffusion or count of equivalent paths. Where two fragments meet, a constant is per site, and is to be multiplied by both coverages. The adsorbate's atoms vibrate harmonically on a rigid slab, with imaginary modes and those under 50 cm⁻¹ raised to that, which understates the entropy of what is loosely bound.", "°C": [200, 300, 400], "forward": {"rev-vdW-DF2_zero_point_change_to_the_top_eV": -0.18, "rev-vdW-DF2_prefactor_over_the_top_at_300_°C_per_s": "7.4e+12", "log10_rate_constant_per_s": {"rev-vdW-DF2": [5.3, 6.6, 7.6], "r²SCAN+rVV10": [5.1, 6.5, 7.5], "optB88-vdW": [5.2, 6.6, 7.5], "RPBE": [4.8, 6.3, 7.3], "range": [0.5, 0.3, 0.3], "range_without_RPBE": [0.2, 0.1, 0.1]}}, "backward": {"rev-vdW-DF2_zero_point_change_to_the_top_eV": -0.02, "rev-vdW-DF2_prefactor_over_the_top_at_300_°C_per_s": "2.2e+11", "log10_rate_constant_per_s": {"rev-vdW-DF2": [-0.5, 1.5, 3.0], "r²SCAN+rVV10": [-0.1, 1.9, 3.3], "optB88-vdW": [-1.1, 1.1, 2.6], "RPBE": [-4.2, -1.5, 0.4], "range": [4.1, 3.4, 2.9], "range_without_RPBE": [1.0, 0.8, 0.7]}}}, "in_rev-vdW-DF2": {"apart": {"NHN*": "N to 2 Hf; N to 1 Hf", "H*": "H to 1 Hf", "N2*": "N to 1 Hf"}, "along_the_path": {"before": {"eV_against_the_top_on_the_structures_mesh": -0.81, "parting_N2–H3_Å": 1.03, "bonded": "N to 2 Hf; N to 1 Hf"}, "top": {"eV_against_the_top_on_the_structures_mesh": 0.0, "parting_N2–H3_Å": 1.42, "bonded": "N to 2 Hf; N to 1 Hf; H to 1 Hf"}, "after": {"eV_against_the_top_on_the_structures_mesh": -0.94, "parting_N2–H3_Å": 3.48, "bonded": "N to 2 Hf; N to 1 Hf; H to 1 Hf"}}, "at_the_top": {"bonds_to_the_slab_Å": {"N1–Hf(s)": [2.15, 2.3], "N2–Hf(s)": [2.26], "H3–Hf(s)": [2.19]}, "own_bonds_Å": {"N1–N2": 1.25}, "bader_charge_e": -1.29, "bader_charges_e": {"N1": -0.68, "N2": -0.43, "H3": -0.18}, "work_function_eV": {"clean": 2.87, "with_it": 3.58}, "d_band_centre_of_the_bonded_atoms_when_clean_eV": 1.44, "largest_move_of_a_slab_atom_Å": 0.27, "wavenumbers_cm-1": "942i 220 234 381 399 512 838 1010 1399", "structure_Å": "N1 0.00 0.00 1.71; N2 -1.17 0.14 2.14; H3 -1.75 1.40 1.85; Hf(s) 1.39 0.22 0.08; Hf(s) -1.43 -0.76 0.09; Hf(s) -2.51 2.25 -0.02"}}, "run_times": ["a search for a fragment's poses with the learned potential PET-MAD (83 atoms): 103 s on 16 vCPUs (Intel Xeon).", "a search for a step's saddles with the learned potential PET-MAD (83 atoms): 561 s on 16 vCPUs (AMD EPYC).", "rev-vdW-DF2 search for a saddle and its ends in our DFT code, with the learned potential PET-MAD choosing the steps (83 atoms): 1,010 s on 16 vCPUs (AMD EPYC).", "rev-vdW-DF2 relaxation of a slab in our DFT code (80 atoms): 41 s on 16 vCPUs (AMD EPYC).", "rev-vdW-DF2 single point on a slab in our DFT code, with a search for lower electronic states, 3 runs (80 to 83 atoms): 29 to 601 s each on 16 vCPUs (AMD EPYC).", "r²SCAN+rVV10 single point on a slab in our DFT code, with a search for lower electronic states, 2 runs (80 to 83 atoms): 211 to 399 s each on 16 vCPUs (Intel Xeon).", "optB88-vdW single point on a slab in our DFT code, with a search for lower electronic states, 2 runs (80 to 83 atoms): 80 to 164 s each on 16 vCPUs (AMD EPYC, Intel Xeon).", "RPBE single point on a slab in our DFT code, with a search for lower electronic states, 2 runs (80 to 83 atoms): 51 to 91 s each on 16 vCPUs (AMD EPYC, Intel Xeon).", "searches for saddles and their ends with a learned potential, and not DFT (83 atoms): 27 s on one shared H100.", "rev-vdW-DF2 force constants of an adsorbate by finite differences in our DFT code (83 atoms): 475 s on 16 vCPUs (AMD EPYC)."]}